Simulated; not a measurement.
{"formula": "GaAlP2", "space_group": "I-42d", "property": "barrier to an ion's migration", "of": {"ion": "Al", "charge": 3, "mechanism": "interstitial", "path": "the easiest"}, "method": {"name": "r²SCAN in a supercell, on paths from nudged elastic bands in the learned potential PET-MAD", "program": "The DFT code, with UPET 0.3.1 and ASE 3.30 for the paths", "known_error": "For insulators' own interstitials we have compared only four barriers with measurements, and plain r²SCAN was 0.2 to 0.4 eV too low for F in three fluorites, and 0.06 for Ag in AgBr; the highest of those barriers is about 1.0 eV."}, "notes": ["The barrier is the least energy, above the lowest form of one isolated interstitial, at which the hops that were found join into an endless path. The energy to make the interstitial, its binding to other defects, and zero-point motion are left out.", "The supercell has 64 atoms and repeats every 10.9 Å, with the crystal's lattice held. The interstitial is made by adding Al³⁺, against a uniform background charge, so no polaron goes with it. A real interstitial may take a lower charge than that.", "The potential's own figures, the hops' lengths and the size corrections come from structures that the learned potential PET-MAD relaxed and DFT didn't. The potential was trained on r²SCAN, and has no notion of charge.", "Each energy has its own size correction, for the strain between the defect and its periodic copies, which the potential finds in a cell of 320 atoms.", "The search follows a limited number of forms and hops, and can miss a lower path.", "Fixed settings of the search for hops, unless a run says otherwise: BFGS relaxes the defect's forms to 0.015 eV/Å or for 150 steps, whichever comes first. Each hop is first relaxed halfway along, in up to 5 of the roomiest ways past the atoms in between. Only hops that may bear on a barrier, and a few more, get a band, by one of those ways. Another way gets one only if its middle lies below that band's top, so a lower way can be missed. A band starts with 5 to 9 images between its ends, and has springs of 1 eV/Å² and the improved tangent. FIRE moves it to 0.3 eV/Å or for 25 steps, and then, with its top image climbing and looser limits for the others, to 0.04 eV/Å or for 80 steps. A band that passes a resting place is split there. A top image that hasn't settled is then moved on its own, by BFGS. A hop is given up if its ends relax to other places, if over 0.12 eV/Å is left on its top image, or if an atom jumps over 2.2 Å between images. In a larger cell BFGS relaxes each form and saddle to 0.01 eV/Å or for 110 steps, with a saddle kept from moving along its unstable mode, or along its band if none is found. It counts as lost there if its fastest atom's distance to one of its 4 nearest neighbours changes by over 0.3 Å. Any band still running 120 minutes into the search is stopped, and so is any relaxation at 180 minutes.", "Fixed settings of the denser bands in PET-MAD: up to 12 hops that still have no saddle, and may decide the easiest path or the barrier that was asked for, get such bands from two starts, and keep the lower. Those have 7 to 35 images between their ends, whatever number the run has set, and springs of 5 eV/Å². FIRE moves them whole for up to 250 steps, and only then do their top images climb, by BFGS. They are given up 220 minutes into the search, and in this potential the search's other two limits on time are 180 minutes longer than usual.", "Fixed settings of DFT's correction of a hop: it takes up to 10 quasi-Newton steps, which start from the potential's force constants and move no atom over 0.2 Å. They end once the next is predicted to change the energy by under 0.02 eV, or 0.06 after the last that is allowed, and that change is added. A saddle whose first forces reach 0.15 eV/Å (rms) is also tested by a step off it, if any step is left.", "The remaining notes are on the crystal's structure and ground state.", "The gap in r²SCAN is typically 20 to 30% too narrow, by our tests."], "values": {"barrier_eV": 1.29, "path_crosses_the_crystal": "along a, or along a like direction in a separate row", "hops_calculated_in_DFT": [{"between": "form A and form B", "length_Å": 2.29, "direction": "along ⟨221⟩", "saddle_above_the_lowest_form_eV": 1.29}, {"between": "form A and form B", "length_Å": 2.45, "direction": "along ⟨221⟩", "saddle_above_the_lowest_form_eV": 1.33}], "neighbours_of_the_moving_ion": {"at_the_limiting_saddle": "3 P at 2.33 Å and 2 Ga at 2.57 Å", "nearest_other_atom_there": "Al at 2.61 Å", "nearest_P_there_had_they_not_moved": "2.27 to 2.34 Å"}, "size_correction_in_the_barrier_eV": 0.04, "by_the_learned_potential_alone": {"barrier_eV": 1.16, "energies_along_the_limiting_hop_without_size_correction_eV": [0.0, 0.27, 0.84, 1.12, 0.99, 0.68, 0.57], "limiting_hop_bows_by_Å": 0.0}}, "structure": {"cell": {"a": 5.465, "c": 10.935}, "sites": [["Ga", "4a", 0, 0, 0], ["Al", "4b", 0, 0, 0.5], ["P", "8d", 0.2496, 0.25, 0.125]], "relaxed_in": "r²SCAN", "starting_structure": "a calculated one from the Alexandria database"}, "ground_state": {"method": "r²SCAN", "program": "dft", "energy_above_hull_meV_per_atom": 4, "magnetic_order": "none"}, "notes_on_the_results": {"notes": ["As the potential relaxes it, without DFT, the interstitial can rest in several forms. Form A is at (0.50, 0.00, 0.00), with 4 P at 2.37 Å, 3 Ga at 2.89 Å and 3 Al at 2.87 Å. Form B, which is 0.68 eV higher, is at (0.25, 0.27, 0.38), with 2 Ga at 2.57 Å, 6 P at 2.60 to 2.83 Å and 2 Al at 2.61 Å.", "On the potential's interstitial and saddle, r²SCAN found forces of 0.15 eV/Å (rms). Relaxing them in r²SCAN moved atoms by up to 0.20 Å. That took 1 step for the interstitial and 1 step for the saddle.", "Of 4 candidate hops, the potential has a finished band for each. With no correction for the cell's size, it has the limiting hop's top at 1.12 eV. The lowest hops that this calculation left to the potential are one from form B to form B, in which 2 atoms move together, by 2.44 and 2.44 Å, with its top at 1.53 eV; one from form B to form B, in which 2 atoms move together, by 2.43 and 2.43 Å, at 1.53 eV.", "Joining hops into one network in all three directions takes 1.33 eV, by a calculation that rests partly on structures which only the potential relaxed.", "In the supercell the potential has 1.12 eV for the saddle that limits its own easiest path, and on the same structures, with no atom moved, a second potential, PET-OMat, has 1.08 eV."]}, "run_times": {"this_property": ["The learned potential PET-MAD, relaxations and nudged elastic bands for an interstitial's hops, then single points of the smaller cell in PET-OMat (65 atoms, at least 4 paths, minima and saddles relaxed again with 321 atoms): 3.6 min on 16 vCPUs (AMD EPYC).", "The learned potential PET-MAD, finite-difference Hessian to precondition DFT's steps, 3 runs (65 atoms): 55 to 56 s each on 4 vCPUs (AMD EPYC), summing to 2.8 min.", "r²SCAN single point, 8 runs (65 atoms, 1 k-point, charged cell): 17 to 23 s each on 4 vCPUs (AMD EPYC), summing to 2.6 min.", "Together these used 79 vCPU-minutes."]}}